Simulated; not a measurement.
{"formula": "NaBrO4·H2O", "space_group": "C2/c", "property": "effective masses", "method": {"name": "r²SCAN without spin–orbit coupling or phonons, as the bare bands' conductivity masses, averaged over each edge's carriers at 300 K", "program": "The DFT code and BoltzTraP2 26.3.1", "known_error": "We have no test on bands as narrow as its holes', whose masses depend strongly on the functional, and whose real carriers often hop as small polarons, while in our tests the electrons' masses of 12 semiconductors were 8% off HSE06's."}, "notes": ["A carrier's mass is the harmonic mean over directions.", "The distance to the next band is the least at one k-point, among the states within 0.1 eV of the edge.", "Values are capped at 50 mₑ. A heavier mass is only rough, and the interpolation's noise can make it far too light.", "Coordinates of k are in the reciprocal axes of the conventional cell.", "The remaining notes are on the crystal's structure and ground state.", "The gap in r²SCAN is typically 20 to 30% too narrow, by our tests."], "values": {"electron_mass_mₑ": 0.87, "electron_masses_by_direction_mₑ": {"along b": 0.74, "at 7° from c": 0.91, "at 7° from the normal to the bc plane": 1.0}, "electron_density_of_states_mass_mₑ": 0.85, "effective_density_of_conduction_states_at_300_K_per_cm3": 2e+19, "conduction_bottom_at": "Γ", "distance_to_the_next_conduction_band_eV": 0.46, "hole_mass_mₑ": 10, "hole_masses_by_direction_mₑ": {"along b": 3.7, "at 18° from the normal to the bc plane": 42, "at 18° from c": "over 50"}, "hole_density_of_states_mass_mₑ": 14, "effective_density_of_valence_states_at_300_K_per_cm3": 1.3e+21, "valence_top_at": "zone-boundary point k = (1, 0, 0)", "distance_to_the_next_valence_band_eV": 0.0}, "structure": {"cell": {"a": 15.772, "b": 5.717, "c": 11.109, "beta": 111.29}, "sites": [["Na", "4c", 0.25, 0.25, 0], ["Na", "4e", 0, 0.573, 0.25], ["H", "8f", 0.1033, 0.5069, 0.5227], ["H", "8f", 0.1379, 0.339, 0.4414], ["Br", "8f", 0.1299, 0.0597, 0.2063], ["O", "8f", 0.0646, 0.1613, 0.6438], ["O", "8f", 0.0742, 0.3015, 0.1564], ["O", "8f", 0.1226, 0.5012, 0.4493], ["O", "8f", 0.1613, 0.0491, 0.363], ["O", "8f", 0.2182, 0.0514, 0.1651]], "relaxed_in": "r²SCAN", "starting_structure": "a measured one from the Crystallography Open Database"}, "ground_state": {"method": "r²SCAN", "program": "dft", "energy_above_hull_meV_per_atom": 186, "magnetic_order": "none"}, "notes_on_the_results": {"notes": ["Holes, whose edge lies at the zone-boundary point k = (1, 0, 0): 3.73 mₑ along b, 42.4 at 18° from the normal to the bc plane and 150 at 18° from c, with a harmonic mean of 10.1. Their density-of-states mass, with all bands and valleys, is 13.8 mₑ. At the edge's own wavevector, the next band lies 0.03 eV lower. Among the states within 0.1 eV of the edge, that vertical distance falls to zero."]}, "run_times": {"this_property": ["r²SCAN single point with band energies, 5 runs (36 atoms, 24 k-points): from 14 s (bands at 36 k-points) to 68 s (bands at 320 k-points) on 16 vCPUs (AMD EPYC), summing to 2.7 min.", "BoltzTraP2, band interpolation and Boltzmann transport (36 atoms, 15 bands, 317 irreducible k-points): 8 s on 4 vCPUs (AMD EPYC).", "Together these used 43 vCPU-minutes."]}}